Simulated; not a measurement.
{"formula": "Na3Ce3PaS8", "space_group": "R-3m", "property": "electric field gradients and quadrupole couplings", "method": {"name": "r²SCAN+rVV10", "program": "dft", "known_error": "In our tests on 74 crystals, none a known magnet or with a U, 83 quadrupole couplings lay typically 10% from the measured ones, but small ones can be far off, and in four salts with nearly degenerate d orbitals Fe's Mössbauer splittings were mostly 1.6 to 3 times too large."}, "notes": ["The gradients are for atoms at rest. Vzz is the tensor's principal value of largest size. A coupling is the size of eQVzz/h, for the isotope's tabulated quadrupole moment Q (Stone, IAEA, INDC(NDS)-0833, 2021). A site's number counts its element's sites in the structure's order.", "Spin–orbit coupling is left out, which can move the gradients at and beside Ce and Pa. In our tests it moved some heavy elements' by next to nothing, and Bi's in Bi₂Se₃ by over half.", "The gradients are those of the magnetic state, whose order, uneven filling of the orbitals or slight distortion can give a site a gradient or an asymmetry that the structure's symmetry forbids. Where it makes a site's atoms differ, the largest is given. An NQR line leaves out the hyperfine field of that order, which would split it.", "The remaining notes are on the crystal's structure and ground state.", "Few compounds of Pa have been made, so a missing competing phase is likelier than usual.", "r²SCAN leaves the 4f electron of trivalent Ce at the Fermi level, which can make an insulator a metal. A partly filled 4f shell has several states in r²SCAN, and a calculation can end in one that is up to 0.1 eV per atom above the lowest.", "A partly filled 5f shell has several states in r²SCAN, and a calculation can end in one that is up to 0.1 eV per atom above the lowest, with another gap and another ranking of the magnetic orders.", "r²SCAN puts the filled 5f levels of protactinium too high and the empty ones too low, so the real gap may be much wider than r²SCAN's.", "With spin–orbit coupling a gap in r²SCAN+rVV10 is usually too narrow, so it needn't be nearer the real one than the gap without.", "r²SCAN+rVV10 can choose the wrong magnetic order, or give one to a crystal that really has none."], "caution": "The crystal's structure or ground state is in some doubt; see the notes after the results.", "structure": {"cell": {"a": 8.306, "c": 19.519}, "sites": [["Na", "9d", 0.5, 0, 0.5], ["Ce", "9e", 0.5, 0, 0], ["Pa", "3a", 0, 0, 0], ["S", "6c", 0, 0, 0.2544], ["S", "18h", 0.1596, 0.8404, 0.0763]], "relaxed_in": "r²SCAN+rVV10", "starting_structure": "a calculated one from the Alexandria database"}, "values": {"sites": {"Na": {"Vzz_1e21_V_per_m2": -0.094, "asymmetry": 0.38, "Vzz_axis": "at 45° to its shortest bond (to S)", "isotope": "23Na", "quadrupole_coupling_size_MHz": 0.237, "highest_NQR_line_MHz": 0.122}, "Ce": {"Vzz_1e21_V_per_m2": null}, "Pa": {"Vzz_1e21_V_per_m2": null}, "S1": {"Vzz_1e21_V_per_m2": 0.27, "asymmetry": 0.0, "isotope": "33S", "quadrupole_coupling_size_MHz": 0.455, "highest_NQR_line_MHz": 0.227}, "S2": {"Vzz_1e21_V_per_m2": -1.4, "asymmetry": 0.14, "isotope": "33S", "quadrupole_coupling_size_MHz": 2.35, "highest_NQR_line_MHz": 1.18}}}, "ground_state": {"method": "r²SCAN+rVV10", "program": "dft", "energy_above_hull_meV_per_atom": 41, "magnetic_order": "ferromagnetic", "kind_of_order_is_decided_in_this_method": false}, "notes_on_the_results": {"notes": ["In 10²¹ V/m², Vzz comes out as +6.04 (asymmetry 0.06) at Ce and +13.9 (asymmetry 0.00) at Pa. That isn't given as a value, since the f shell may be partly filled, and this calculation can't be relied on for which of its orbitals are filled.", "The remaining notes are on the crystal's structure and ground state.", "The ground state's moments on protactinium are the spins alone, without the orbital moments that spin–orbit coupling brings. The real moments on protactinium, and their order, may be quite different, or they may vanish.", "The magnetic order is undecided, since the runs disagree on how the lowest states rank.", "The magnetic order is in doubt, since the runs that ranked the orders may have filled the orbitals differently."]}, "run_times": {"this_property": ["r²SCAN+rVV10 single point with electric field gradients (15 atoms, 98 k-points, spin-polarised): 4.5 min on 16 vCPUs (Intel Xeon)."]}}